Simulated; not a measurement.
{"property": "capture of carriers at a defect's level", "host": "Hf₀.₅Zr₀.₅O₂ in hafnia's polar orthorhombic form, with Hf and Zr in alternate (001) planes", "formula": "HfZrO4", "space_group": "Pc", "defect": "Sc on a site of Hf next to Ta on a site of Hf", "symbol": "Sc_Hf–Ta_Hf", "level": "(-1/-2)", "series": ["Capture at the levels of Sc_Hf–Ta_Hf in Hf₀.₅Zr₀.₅O₂ in hafnia's polar orthorhombic form, with Hf and Zr in alternate (001) planes", "Capture at the (-1/-2) level of Sc_Hf in Hf₀.₅Zr₀.₅O₂ in hafnia's polar orthorhombic form, with Hf and Zr in alternate (001) planes, alone and with a neighbouring defect", "Capture at the (-1/-2) level of Ta_Hf in Hf₀.₅Zr₀.₅O₂ in hafnia's polar orthorhombic form, with Hf and Zr in alternate (001) planes, alone and with a neighbouring defect"], "method": "Every value is calculated by DFT, and not measured, in our plane-wave PAW DFT code. Each is under its method's name: the screened hybrid HSE06; DD-r²SCAN, which is r²SCAN with a share of 1/ε∞ = 0.205 of unscreened exact exchange; the middle-range hybrid HISS; or plain r²SCAN, whose gap is too narrow. The cell has 144 sites, on r²SCAN's lattice, with one mean-value k-point and smooth cutoffs centred on 510 eV (HSE06 and HISS) and 540 eV (DD-r²SCAN and r²SCAN). Each charge's start came from a search of many sites, shapes and spins in r²SCAN and HSE06, on an earlier build. HSE06 relaxed those starts. To find two states that a downhill path joins, one charge's structure is then given the other charge and relaxed. Each method relaxed both states at those spins, and followed each along the line through the minima, with closed shells kept unpolarised. Lower electronic states were searched for at both minima's structures, and not at the other points. The points take a looser SCF tolerance than the default, which moved a test's energy by under 0.2 meV. Where the carrier leaves its orbital on the defect, the difference of the two curves is extended as a straight line. Levels have Kumagai and Oba's correction (Phys. Rev. B 89, 195205), and count from that method's own band edges. The ions beyond the cell are added, as a second vibration that a point charge displaces, to the relaxation energies, Huang–Rhys factors, light, barriers and cross-sections. Cross-sections follow Alkauskas, Yan and Van de Walle (Phys. Rev. B 90, 075202), on each method's anharmonic curves. All take HSE06's electron–phonon coupling with the bands within 26 meV of the edge, uncorrected for the cell's charge, and a point charge's Sommerfeld factor at HSE06's harmonic mean mass. That analysis is by our own code. There is no spin–orbit coupling, dispersion term, vibrational entropy or narrowing of the gap by vibrations.", "lab_check": {"result": "This kind missed most of the marks that were set before it was compared with measurements. Only its levels passed. The figures are HSE06's, mostly for Si, Ge and GaN, and no gate oxide or silicon nitride was checked.", "levels": "Passed in HSE06 and DD-r²SCAN, and missed in the other two. 55 of 57 were found, and missed by 0.13 eV on average (10% of the gap), and by up to 0.67. DD-r²SCAN's missed by 0.13, HISS's by 0.18 and r²SCAN's by 0.28. Differences within a host missed by 0.14 eV, which is 90% of their mean size, though those over 0.2 eV had the right sign in 93% of pairs. The only three in oxides (Ga₂O₃ and ZnO) were all about 0.4 eV too shallow (34 to 71% of their depth). HSE06's gaps of GaN and AlN are 8% too narrow, and the other hybrids' 5 to 16% too wide. Oxides' gaps may be further off.", "relaxation_energies": "Missed. 20 were too large by 0.17 eV on average (53% of the measured mean), as an offset and not a factor, and the other hybrids' were larger still. In GaN about 0.07 eV of that comes from how the measured ones are defined. Changes within a host were good to 28%, and those over 0.1 eV had the right sign in 96% of pairs. Ten phonon energies were 37% too low, largely as they leave out the ions beyond the cell.", "light": "Missed. All 16 energies were too low, by 0.45 eV on average (17%; DD-r²SCAN's missed by 12% and HISS's by 11%) and by up to 1.3 in ZnO, though changes over 0.2 eV within a host all had the right sign. Ten widths in GaN were within 11% on average, but their order was unreliable.", "cross_sections": "Missed badly. 30 of 44 got a value. The 16 that release under three times their relaxation energy were off by a median factor of 10, and by up to 10⁵. The other 14 were off by a median factor of about 6,000, and by up to 10¹⁰ or more, nearly all too low, as were all 7 at attractive centres.", "barriers": "Missed. The cross-sections' own had a value for only 11, which missed by 0.02 eV on average, or as much as their size. Of the 16 classical barriers on the curves, 8 were under 0.1 eV, and the rest were 0.12 to 2.3 eV. So a high barrier or a small cross-section here doesn't show that the real capture is slow."}, "known_error": "A random sample, of 69 levels of 25 defects, was repeated in HSE06 in a cell about twice as large, at one k-point. In gaps over 2 eV the levels moved by 0.3% of the gap on average, the relaxation energies by 1.5% of their mean and the barriers by 5% of theirs. In narrower gaps those were 1.3%, 7% and 27%, the last mostly in a few cases. Cross-sections typically moved under twofold, but at worst by over 10⁵ (in Ge). By the later, fuller set of those repeats, about one in nine distances between the minima, and one in seven Huang–Rhys factors, moved by 10% or more. Searching 26 crossings in all coordinates changed their barriers by about 20% of their mean, and lowered 5 by over 0.1 eV. In a small cell, VASP's HSE06 repeated 172 sums of the two relaxation energies to 0.3% of their mean in the wider gaps, and to 0.5% in the narrower. In one more it ended in another electronic state, and was 55% higher. A barrier that rests on an extended curve is rough. Searching 61 defects again, with three times the random moves, found a lower state at 7 of their 183 stable charges (4%).", "definitions": "Q is the mass-weighted distance along the straight line from the higher charge's minimum (x = 0) to the lower's (x = 1). A charge's relaxation energy is its energy at the other's structure above its own minimum. Its phonon energy is from the cell's curvature along Q about that minimum, and its Huang–Rhys factor counts the phonons in its relaxation. A barrier on the curves is the least classical energy at which the two states meet, with the carrier at its band's edge. Tunnelling or a crossing off the line can make a real activation energy far lower, and a repulsive centre's field adds to it. Marcus's is (released − λ)²/4λ, for the mean relaxation energy λ, where the two are within twofold. A capture is inverted if it releases more than the final charge's relaxation energy. Light's energies are vertical ones, between the level and that band's edge. They're given where they lie in the gap and both charges keep the carrier on the defect, and don't show that it glows. A width is at half height, for a Gaussian. It takes one vibration along the line for all those in the cell, and so is narrower than they would give wherever soft and stiff ones both take part. A cross-section is for direct capture by many phonons alone, into one final structure, and is the coefficient over √(3kT/m), with the density-of-states mass. It leaves out capture through excited or hydrogen-like states, other vibrations, Auger capture and light, so a real one can be far larger. The carrier is taken to be in its band, though many oxides trap holes by themselves. A host's atom between the sites, with an empty site beside it, has sometimes just swung aside by about 1 Å, with its bonds whole. A small v is a vacancy.", "notes_with_values_in_HSE06_unless_they_name_another_method": ["In this host HSE06 traps a hole with no defect, about 0.35 eV from its band's edge. So a defect binds one only by as much as its level is deeper than that.", "Some of these results are doubtful; see the notes after them."], "band_gap_eV": {"HSE06": 5.62, "DD-r²SCAN": 6.33, "HISS": 6.49, "r²SCAN": 4.47}, "level_above_valence_band_eV": {"HSE06": 5.22, "DD-r²SCAN": 5.56, "HISS": 5.91, "r²SCAN": 4.35}, "distance_between_the_minima_u½Å": {"HSE06": 1.54, "DD-r²SCAN": 1.51, "HISS": 1.44, "r²SCAN": 1.42}, "longest_move_of_an_atom_Å": {"HSE06": 0.14, "DD-r²SCAN": 0.16, "HISS": 0.13, "r²SCAN": 0.13}, "part_of_each_relaxation_energy_from_ions_beyond_the_cell_eV": 0.29, "states": [{"charge": -1, "net_spin_μB": 1, "structure_in_HSE06": "One Sc lies on a 7-fold site of Hf, with 7 O at 2.09 to 2.34 Å. One Ta lies on a 7-fold site of Hf, with 7 O at 2.02 to 2.27 Å. Those two atoms are 3.73 Å apart.", "relaxation_energy_eV": {"HSE06": 0.84, "DD-r²SCAN": 0.9, "HISS": 0.96, "r²SCAN": 0.7}, "phonon_energy_meV": {"HSE06": 44, "DD-r²SCAN": 48, "HISS": 53, "r²SCAN": 41}, "Huang_Rhys_factor": {"HSE06": 16.0, "DD-r²SCAN": 16.0, "HISS": 16.0, "r²SCAN": 13.0}}, {"charge": -2, "net_spin_μB": 2, "structure_in_HSE06": "One Sc lies on a 7-fold site of Hf, with 7 O at 2.05 to 2.36 Å. One Ta lies on a 7-fold site of Hf, with 7 O at 2.11 to 2.31 Å. Those two atoms are 3.75 Å apart.", "relaxation_is_a_rough_one_from_an_extended_curve_in": "r²SCAN", "relaxation_energy_eV": {"HSE06": 0.73, "DD-r²SCAN": 0.8, "HISS": 0.88, "r²SCAN": 0.58}, "phonon_energy_meV": {"HSE06": 42, "DD-r²SCAN": 45, "HISS": 50, "r²SCAN": 37}, "Huang_Rhys_factor": {"HSE06": 14.0, "DD-r²SCAN": 15.0, "HISS": 15.0, "r²SCAN": 11.0}}], "electron_capture": {"reaction": "Sc_Hf–Ta_Hf(-1) + e⁻ → Sc_Hf–Ta_Hf(-2)", "centre": "repulsive", "energy_released_eV": {"HSE06": 0.4, "DD-r²SCAN": 0.77, "HISS": 0.58, "r²SCAN": 0.11}, "barrier_on_the_curves_eV": {"HSE06": 0.04, "DD-r²SCAN": 0.0, "HISS": 0.03}, "Marcus's_barrier_eV": {"HSE06": 0.05, "DD-r²SCAN": 0.0, "HISS": 0.03, "r²SCAN": 0.11}, "absorbed_light_that_frees_the_carrier_eV": {"HSE06": 1.23, "DD-r²SCAN": 1.67, "HISS": 1.54, "r²SCAN": 0.81}, "direct_multiphonon_cross_section_at_300_K_cm²": {"HSE06": 5.9e-18, "DD-r²SCAN": 2.6e-17, "HISS": 8.3e-18, "r²SCAN": 5.4e-19}, "its_range_among_the_hybrids_in_decades": 0.6, "in_HSE06": {"coupling_eV_per_u½Å": 0.016, "coupling_taken_at": "Sc_Hf–Ta_Hf(-2)", "Sommerfeld_factor_at_300_K": 0.015, "coefficient_at_300_K_cm³_per_s": 5.1e-11, "cross_section_cm²": {"150 K": 1.6e-18, "450 K": 1.1e-17}, "its_activation_energy_near_300_K_eV": 0.04}}, "hole_capture": {"reaction": "Sc_Hf–Ta_Hf(-2) + h⁺ → Sc_Hf–Ta_Hf(-1)", "centre": "attractive", "energy_released_eV": {"HSE06": 5.22, "DD-r²SCAN": 5.56, "HISS": 5.91, "r²SCAN": 4.35}, "barrier_rests_on_an_extended_curve_in": "HSE06, DD-r²SCAN, HISS and r²SCAN", "barrier_on_the_curves_eV": {"HSE06": "over 2.5", "DD-r²SCAN": "over 2.5", "HISS": "over 2.5", "r²SCAN": "over 2.5"}, "Marcus's_barrier_eV": {"HSE06": "over 2.5", "DD-r²SCAN": "over 2.5", "HISS": "over 2.5", "r²SCAN": "over 2.5"}, "emitted_light_eV": {"HSE06": 4.38, "DD-r²SCAN": 4.66, "HISS": 4.95, "r²SCAN": 3.66}, "its_width_at_0_K_eV": {"HSE06": 0.52, "DD-r²SCAN": 0.55, "HISS": 0.58, "r²SCAN": 0.49}, "doubts_on_the_cross_section": "In HSE06 the capture releases over three times its relaxation energy, where one vibration gives far too little, and other routes usually take over. An attractive centre often captures much faster through its hydrogen-like states.", "direct_multiphonon_cross_section_at_300_K_cm²": {"HSE06": "under 1e-24", "DD-r²SCAN": "under 1e-24", "HISS": "under 1e-24", "r²SCAN": "under 1e-24"}, "in_HSE06": {"coupling_eV_per_u½Å": 0.0012, "coupling_taken_at": "Sc_Hf–Ta_Hf(-1)", "Sommerfeld_factor_at_300_K": 18.0}}, "agreement_between_methods": {"the_level_lies": {"in the gap's upper half": "HSE06, DD-r²SCAN, HISS and r²SCAN"}, "the_lower_barrier_on_the_curves_is": {"the electron's": "HSE06, DD-r²SCAN, HISS and r²SCAN"}, "the_electron's_capture_is": {"not inverted": "HSE06, DD-r²SCAN, HISS and r²SCAN"}, "the_hole's_capture_is": {"inverted": "HSE06, DD-r²SCAN, HISS and r²SCAN"}, "range_of_λ_among_the_hybrids_as_percent_of_its_mean": 16}, "atoms_in_HSE06": {"orbital_that_takes_the_carrier": "By Löwdin's projections at x = 0.5 and one k-point, which can make like atoms differ, it has 64% on Ta1 (mostly d), and 3% on the half of the atoms that is furthest from the defect.", "bonds_and_near_distances_that_change_most_Å_from_-1_to_-2": ["O2–Ta1 2.048 → 2.145", "O1–Ta1 2.025 → 2.111", "Zr1–O2 2.108 → 2.024", "Hf1–O5 2.230 → 2.151", "Zr2–O9 2.268 → 2.192", "Zr3–O1 2.173 → 2.098"], "columns": "atom | place at x = 0, in Å from the defect's middle | move to x = 1, in Å | moments at x = 0 and 1, in μB | Bader charges likewise", "nearest_atoms": ["Sc1 | 1.30 -1.34 0.02 | 0.00 -0.01 -0.01 | 0.01 0.02 | 2.19 2.18", "Ta1 | -1.30 1.34 -0.02 | 0.01 0.03 0.00 | 0.70 1.28 | 2.69 2.29", "O1 | -2.26 -0.29 -0.73 | 0.00 -0.06 -0.01 | 0.03 0.04 | -1.37 -1.37", "O2 | 0.37 0.39 -0.72 | 0.00 -0.10 -0.10 | 0.02 0.05 | -1.35 -1.36", "O3 | -0.83 0.34 1.76 | 0.02 0.00 0.01 | 0.01 0.02 | -1.35 -1.36", "O4 | -2.72 2.30 1.24 | -0.05 0.01 0.02 | 0.02 0.04 | -1.38 -1.38", "O5 | -0.28 2.73 -1.27 | 0.06 0.07 0.01 | 0.03 0.05 | -1.38 -1.40", "O6 | -0.11 -2.36 1.25 | 0.00 -0.01 0.00 | 0.00 0.00 | -1.38 -1.38", "O7 | 1.83 -0.35 1.84 | 0.01 0.01 -0.02 | 0.00 0.00 | -1.36 -1.36", "O8 | 3.02 -0.32 -0.78 | 0.02 -0.01 0.00 | 0.00 0.00 | -1.37 -1.38", "O9 | -0.10 2.68 1.23 | -0.01 0.07 0.06 | 0.01 0.04 | -1.38 -1.39", "O10 | 2.36 -2.74 -1.29 | 0.00 0.00 0.00 | 0.00 0.00 | -1.39 -1.40", "O11 | 2.55 -2.73 1.26 | 0.00 -0.01 0.00 | 0.00 0.00 | -1.38 -1.38", "O12 | -2.92 2.31 -1.27 | -0.02 0.04 -0.02 | 0.01 0.03 | -1.38 -1.39", "Zr1 | 0.94 1.32 -2.52 | -0.04 -0.03 0.03 | 0.02 0.08 | 2.73 2.70", "Zr2 | -1.68 3.69 2.51 | -0.01 -0.01 -0.01 | 0.01 0.03 | 2.74 2.72", "Hf1 | 1.30 3.70 -0.02 | 0.00 -0.01 0.00 | 0.01 0.02 | 2.77 2.77", "Zr3 | -1.67 -1.35 -2.54 | 0.01 0.02 0.04 | 0.01 0.03 | 2.73 2.72"]}, "curves_in_HSE06": {"columns": "x | Q in u½Å | the cell's energy in eV above its own minimum, of Sc_Hf–Ta_Hf(-1) | of Sc_Hf–Ta_Hf(-2). Brackets mark a point that the curve leaves out, as one charge's electrons are changing their state there or before it, and a dash one that wasn't obtained.", "points": ["-2.78 | -4.28 | (3.436) | –", "-1.61 | -2.48 | (1.336) | –", "-1.04 | -1.60 | 0.594 | –", "-0.50 | -0.77 | 0.140 | (0.657)", "0.00 | 0.00 | 0.000 | 0.445", "0.25 | 0.38 | 0.035 | 0.260", "0.50 | 0.77 | 0.139 | 0.119", "0.75 | 1.15 | 0.312 | 0.030", "1.00 | 1.54 | 0.553 | 0.000", "1.54 | 2.37 | (1.264) | 0.148", "2.08 | 3.21 | – | 0.607", "2.64 | 4.06 | – | 1.403", "3.22 | 4.95 | – | 2.602"]}, "host_crystal": {"primitive_cell_Å": ["0.0000 5.0511 0.0000", "-0.0077 0.0000 5.0781", "5.2654 0.0000 -0.0080"], "supercell_matrix": [[-2, 1, -1], [1, -2, -1], [-1, -2, 1]], "nearest_image_Å": 12.5, "means_over_directions_in_r²SCAN": {"optical_permittivity": 4.88, "static_permittivity": 23.6, "mean_longitudinal_optical_phonon_meV": 83}, "masses_of_one_band_and_valley_in_HSE06": {"electron": {"density_of_states": 1.8, "harmonic_mean": 1.8}, "hole": {"density_of_states": 2.5, "harmonic_mean": 1.7}}}, "notes_on_the_results": {"notes_with_values_in_HSE06_unless_they_name_another_method": ["Sc_Hf–Ta_Hf(-2) is never the lowest charge (a negative U), by at least 0.01 eV: -1 and -4 are equal at 5.23 eV from the valence band's edge.", "In the search for starts Sc_Hf–Ta_Hf(-2) had another spin within 0.1 eV, so its spin is undecided.", "In the search for starts this pair at -2 lay above its separated parts at every Fermi level, so there it isn't bound, and would last only while they can't move."]}, "run_times": ["HSE06 relaxation and search for lower electronic states in our DFT code, 3 runs (144 atoms): 33 to 69 s each on one H100.", "HSE06 in our DFT code: both charges' relaxations, the points of both curves, and the searches for lower electronic states (144 atoms): 309 s on one H100.", "HSE06 relaxation of the perfect supercell, and band edges in the primitive cell, in our DFT code (144 atoms): 24 s on one H200.", "HSE06 electron–phonon couplings with the band edges in our DFT code (144 atoms): 220 s on one H100.", "DD-r²SCAN in our DFT code: both charges' relaxations, the points of both curves, and the searches for lower electronic states (144 atoms): 371 s on one H100.", "DD-r²SCAN relaxation of the perfect supercell, and band edges in the primitive cell, in our DFT code (144 atoms): 24 s on one H200.", "HISS in our DFT code: both charges' relaxations, the points of both curves, and the searches for lower electronic states (144 atoms): 457 s on one H100.", "HISS relaxation of the perfect supercell, and band edges in the primitive cell, in our DFT code (144 atoms): 34 s on one H200.", "r²SCAN in our DFT code: both charges' relaxations, the points of both curves, and the searches for lower electronic states (144 atoms): 1,239 s on 32 vCPUs (Intel Xeon 6975P-C).", "r²SCAN relaxation of the perfect supercell, and band edges in the primitive cell, in our DFT code (144 atoms): 17 s on 32 vCPUs (AMD EPYC)."]}